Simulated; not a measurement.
{"formula": "Ba2RhZn", "space_group": "P6_3/mmc", "property": "relaxed structure and formation energy", "method": {"name": "r²SCAN+rVV10", "program": "dft", "known_error": "On layered crystals in our tests, it missed measured formation enthalpies by 0.08 eV per atom and volumes by 1.9% on average. Its competing phases and elements may have used any of our builds. Put on one zero, their energies agreed within 0.13 meV per atom in nine of ten, but about one magnetic run in fifty ended in another state."}, "notes": ["A learned potential took the relaxation's first steps, and DFT finished it. No distortion of lower symmetry was looked for, except any that an order of spins or orbitals brings, so the crystal may be unstable against one.", "In our tests the cohesive energies of 22 transition metals missed by 0.4 eV per atom on average, and a compound carries its elements' errors in proportion.", "The states at the Fermi level are averaged over about 0.1 eV.", "The formation energy is relative to bcc Ba, fcc Rh and hcp Zn."], "structure": {"cell": {"a": 4.42, "c": 16.737}, "sites": [["Ba", "4f", "1/3", "2/3", 0.6241], ["Rh", "2c", "1/3", "2/3", 0.25], ["Zn", "2b", 0, 0, 0.25]], "relaxed_in": "r²SCAN+rVV10", "before_relaxation": {"source": "a calculated one from the Open Quantum Materials Database", "space_group": "P6_3/mmc", "cell": {"a": 4.501, "c": 16.921}, "sites": [["Ba", "4f", "1/3", "2/3", 0.6252], ["Rh", "2c", "1/3", "2/3", 0.25], ["Zn", "2b", 0, 0, 0.25]]}}, "values": {"formation_energy_eV_per_atom": -0.326, "energy_above_hull_meV_per_atom": 0, "cohesive_energy_eV_per_atom": 3.32, "band_gap_eV": 0.0, "states_at_fermi_level_per_eV_per_atom": 0.45, "unenhanced_sommerfeld_coefficient_mJ_per_K2_per_mol_of_atoms": 1.05, "density_g_per_cm3": 5.19, "volume_Å3_per_atom": 35.4, "magnetic_order": "antiferromagnetic", "kind_of_order_is_decided_in_this_method": true, "net_moment_μB_per_formula_unit": 0.0, "dimensions_of_bonding": 2, "is_polar": false, "nearest_neighbours_Å": {"Rh–Zn": 2.55, "Ba–Rh": 3.31}, "neighbours": {"Ba": "3 Rh at 3.31 Å and 3 Zn at 3.31 Å", "Rh": "3 Zn at 2.55 Å and 6 Ba at 3.31 Å", "Zn": "3 Rh at 2.55 Å and 6 Ba at 3.31 Å"}, "lowest_mixture_of_other_formulas": [{"formula": "Ba4Rh", "space_group": "P3_121", "share_of_atoms": 0.463, "formation_energy_eV_per_atom": -0.175, "structure_is_by_analogy": true}, {"formula": "Ba3Rh4Zn4", "space_group": "I-43m", "share_of_atoms": 0.306, "formation_energy_eV_per_atom": -0.399, "structure_is_from": "OQMD"}, {"formula": "BaRhZn3", "space_group": "Imma", "share_of_atoms": 0.232, "formation_energy_eV_per_atom": -0.372, "structure_is_from": "OQMD"}], "energy_above_that_mixture_meV_per_atom": -37}, "notes_on_the_results": {"notes": ["The hull is built from a list of measured and predicted phases of these elements, in the same method. Most of those were relaxed by a learned potential and then loosely by DFT, which in a few left the potential's cell as it was. Unlike the crystal, the competing phases and elements weren't searched for opposed orders of spins that no one atom holds, which could lower some of them.", "The strongest bonds, judged by their lengths, form layers, and the shortest contact between those is Ba–Ba at 4.87 Å.", "Learned potentials relaxed some other structures of this formula and put them higher, and DFT didn't calculate them. The nearest is in space group Fm-3m, and is estimated to lie about 225 meV per atom higher.", "The relaxed crystal is itself among the listed phases, one from OQMD.", "Each spin is spread over several atoms or lies between them. The spin density's absolute value adds up to 0.60 μB per formula unit, and the moments within atomic spheres, without their signs, to 0.08. The state that counts as parallel spins has a net moment of 0.56 μB per formula unit. DFT often gives a metal weak moments that the real one lacks, so this one's may not be real."]}, "run_times": {"relaxation_and_ground_state": ["The learned potential PET-MAD, first guess at the structure, which DFT may not use (8 atoms): 12 s on 4 vCPUs (AMD EPYC).", "r²SCAN+rVV10 single point, 22 runs: from 8 s (8 atoms, 192 k-points, light settings) to 2.0 min (16 atoms, 216 k-points, spin-polarised) on 4 vCPUs, summing to 17 min.", "r²SCAN+rVV10 single point (16 atoms, 96 k-points, spin-polarised, light settings): 27 s on 16 vCPUs (AMD EPYC).", "r²SCAN+rVV10 relaxation, 2 runs (8 atoms, 243 k-points, spin-polarised, 6 steps): 28 to 34 s each on 16 vCPUs.", "r²SCAN+rVV10 relaxation (8 atoms, 363 k-points, spin-polarised, 5 steps): 5 s on one H100 GPU.", "r²SCAN+rVV10 relaxation, 4 runs (8 atoms): from 51 s (363 k-points, 5 steps) to 1.8 min (243 k-points, spin-polarised, 6 steps) on 4 vCPUs, summing to 5.5 min.", "r²SCAN+rVV10 single point with band energies (8 atoms, 363 k-points, bands at 111 k-points, spin-polarised): 1.8 min on 4 vCPUs (Intel Xeon).", "Together these used 2.0 vCPU-hours and 5 s of an H100."]}}